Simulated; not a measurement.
{"formula": "SrO", "space_group": "Fm-3m", "property": "point defect", "of": {"defect": "S on O's site"}, "method": {"name": "HSE06 supercell at one k-point, with the atoms held where r²SCAN left them after a search in PBEsol, and corrected for its size", "program": "VASP 6.6.1, with our DFT code for the band gap and the permittivities, and pydefect 0.10.1 for the correction", "known_error": "This sort of defect wasn't checked systematically, but donors' levels deeper than 0.1 eV were 0.3 eV from measured ones on average, and anion vacancies' 0.5 eV."}, "notes": ["An electron that might trap itself beside it wasn't sought. Only the nearest neighbours are listed, so longer bonds may be left out.", "The remaining notes are on the crystal's structure and ground state.", "The gap in r²SCAN is typically 20 to 30% too narrow, by our tests."], "caution": "Some of these results are doubtful; see the notes after them.", "values": {"host_band_gap_eV": 4.8, "stable_charges": null, "transition_levels": [{"charges": "+2/0", "above_valence_band_eV": null, "below_conduction_band_eV": null}]}, "structure": {"cell": {"a": 5.16}, "sites": [["Sr", "4a", 0, 0, 0], ["O", "4b", 0.5, 0.5, 0.5]], "relaxed_in": "r²SCAN", "starting_structure": "a measured one from the Crystallography Open Database"}, "ground_state": {"method": "r²SCAN", "program": "our DFT code", "energy_above_hull_meV_per_atom": 0, "magnetic_order": "none"}, "notes_on_the_results": {"notes": ["Charges from +2 to −2 were calculated, in a supercell of 54 atoms whose images lie 10.9 Å apart. There, at one mean-value k-point, away from Γ, VASP relaxed 14 defect structures with PBEsol, and then, with r²SCAN, the best at each charge that the defect held. A relaxation stops, often at its first step in the second functional, once it is predicted to gain under 4 meV more in the first or 8 meV in the second, and that gain is counted. One that runs out of steps may have up to 50 meV left. The size correction (after Kumagai and Oba) uses a static permittivity of 17.0.", "VASP then ran HSE06 on three of the defect's structures and on the perfect cell, with the atoms held. Those are the states that were stable in r²SCAN or might become so, and the hybrid hasn't tested any other charge. The valence-band top is the perfect cell's highest level, moved by r²SCAN's step from its k-point to the true top, and the gap of 4.8 eV is HSE06's by our DFT code.", "The study in r²SCAN has these doubts. A hole traps itself beside it by 0.32 eV, and in the perfect crystal by 0.36 eV, so the defect hardly binds it, and the energy and levels at a charge of +1 aren't counted. Whether a charge more positive than 0 is stable isn't known, since that turns on an energy that this method can't give. The hybrid ran only on its structures, so a level beside a charge of +1 isn't settled here either.", "As the Fermi level rises through the gap, the defect's charge seems to go from +2 to 0. (+2/0) isn't settled, and came out 0.33 eV above the valence-band top and 4.47 eV below the conduction-band bottom. It takes more than one electron at once (negative U), and there the charge +1 lies 0.34 eV higher. No negative state was found to be stable in the gap.", "Counting from the valence-band top, the study from r²SCAN's energies, in the same gap, has (+2/+1) unsettled at 0.15 eV; (+1/0) at 0.32 eV. That study's energy at a charge of +1 isn't plain r²SCAN's, whose self-interaction tends to spread a carrier. The trapped hole's energy is taken from its orbital, as calculated in the same structure without that carrier. Not all of that study's levels are settled.", "At a charge of 0, it has 6 Sr at 2.75 Å, where O had 6 Sr at 2.58 Å. At a charge of +2, it has 1 O at 1.72 Å and 2 Sr at 2.70 Å, where O had 6 Sr at 2.58 Å, and lies 0.5 Å off the site, and one O atom has moved 1.4 Å towards the defect's site.", "With self-interaction taken out, the study in r²SCAN traps a hole 0.32 eV from the valence-band top, at a charge of +1. Methods can differ by half an eV or more on such a carrier, even on one structure.", "HSE06 often makes so wide a gap too narrow, by a few tenths of an eV or, in the widest, by over 2 eV, so levels may lie further from one edge or both than is given, and one just inside the true gap may be missed.", "The remaining notes are on the crystal's structure and ground state.", "Learned potentials relaxed some other structures of this formula and put them higher, and DFT didn't calculate them, so one may still be lower."]}, "run_times": {"this_property": ["Our DFT code, r²SCAN single point (2 atoms, 7×7×7 k-mesh): 2 s on 4 vCPUs (AMD EPYC).", "Our DFT code, HSE06 single point with band energies (2 atoms, 5×5×5 k-mesh, bands at 2 k-points): 4 s on 16 vCPUs (AMD EPYC).", "Our DFT code, r²SCAN single point with band energies (2 atoms, 8×8×8 k-mesh, bands at 4 k-points): 2 s on 4 vCPUs (AMD EPYC).", "Our DFT code, r²SCAN DFPT Γ-point phonons, permittivity and Born charges with their ground state (2 atoms, 7×7×7 k-mesh, 7×7×7 k-mesh for the density and further k-points of its own for the field's response): 7 s on 4 vCPUs (AMD EPYC).", "pydefect, finite-size charge corrections, 18 runs: 1 to 4 s each on 4 vCPUs, summing to 38 s.", "Its runs, timed or not, include those on the perfect crystal, and the semilocal search for the defect's structures."]}}